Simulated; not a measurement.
{"formula": "Ce3Pt3Bi4", "space_group": "I-43d", "property": "magnetic moments under pressure", "method": {"name": "r²SCAN+rVV10, from cells of slightly less and more volume with the shape and atoms relaxed, at 0 K", "program": "dft", "known_error": "In our tests of r²SCAN on three strongly magnetic metals, the net moment's fall with pressure was within 12% of the measured one in two of them, but three times too small in YFe₂, and in 29 crystals whose d ln m/d ln V was 1 or more, another meta-GGA found no magnetic order in half, and typically differed by a factor of two in the rest."}, "notes": ["The values leave out spin–orbit coupling.", "The remaining notes are on the crystal's structure and ground state.", "r²SCAN leaves the 4f electron of trivalent Ce at the Fermi level, which can make an insulator a metal. A partly filled 4f shell has several states in r²SCAN, and a calculation can end in one that is up to 0.1 eV per atom above the lowest."], "caution": "Some of these results are doubtful; see the notes after them.", "structure": {"cell": {"a": 10.028}, "sites": [["Ce", "12a", 0.375, 0, 0.25], ["Pt", "12b", 0.875, 0, 0.25], ["Bi", "16c", 0.0865, 0.0865, 0.0865]], "relaxed_in": "r²SCAN+rVV10", "starting_structure": "a calculated one from the Materials Project"}, "values": {"log_moment_slope_with_log_volume": 2.28, "hydrostatic_bulk_modulus_GPa": 78.5}, "measured": ["Measured: bulk modulus 95 GPa (extrapolated to 0 K, approximate, neutron diffraction under pressure).", "Measured: bulk modulus 95 GPa (approximate, low-temperature limit (T to 0 K), neutron diffraction under pressure)."], "ground_state": {"method": "r²SCAN+rVV10", "program": "dft", "energy_above_hull_meV_per_atom": 9, "magnetic_order": "antiferromagnetic", "kind_of_order_is_decided_in_this_method": false}, "notes_on_the_results": {"notes": ["With 2% less and more volume (steps of 0.02 in ln V), and the shape and atoms relaxed, in the same magnetic order, the pressure changes by +1.63 and −1.51 GPa, which is a bulk modulus of 78.5 GPa.", "The integral of the spin density's size, which is 0.29 μB per atom, changes by −5.13% when squeezed and by +3.97% when stretched, so d ln m/d ln V is 2.28.", "Its elastic constants didn't settle whether the structure is mechanically stable, and these results are for it with its symmetry kept.", "The remaining notes are on the crystal's structure and ground state.", "The magnetic order is undecided, since the lowest states are too close to rank with confidence. Only some starts reach its moments, and DFT often gives such a metal moments that the real one lacks, so this one's may not be real.", "In its magnetic order, a distortion shifts atoms by up to 0.01 Å, which is averaged out in the structure that is given."]}, "run_times": {"this_property": ["r²SCAN+rVV10 relaxation in a fixed cell, 5 runs (20 atoms, 192 k-points, spin-polarised): from 26 min (3 steps) to 42 min (4 steps) on 16 vCPUs (AMD EPYC), summing to 2.8 h.", "r²SCAN+rVV10 relaxation in a fixed cell (20 atoms, 192 k-points, spin-polarised, 4 steps): 52 min on 32 vCPUs (AMD EPYC).", "r²SCAN+rVV10 relaxation in a fixed cell, with its SCF unconverged (20 atoms, 192 k-points, spin-polarised): 42 min on 16 vCPUs (AMD EPYC).", "Together these used 84 vCPU-hours."]}}